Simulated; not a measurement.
{"formula": "YZnAsO", "space_group": "P4/nmm", "property": "point defect", "of": {"defect": "N on O's site"}, "method": {"name": "r²SCAN supercell at one k-point, searched from several starting structures in PBEsol, relaxed in VASP, given its energies by single points in our DFT code, corrected for its size, and set against HSE06's band edges", "program": "VASP 6.6.1 for the supercells' structures, with our DFT code for their energies, our DFT code for the band edges and the permittivity, and pydefect 0.10.1 for the correction", "known_error": "Twenty-four acceptors' levels were 0.26 eV from measured ones on average, and mostly too deep; formation energies were 0.5 eV off for Schottky and Frenkel pairs, nearly all in halides, and a like calculation of neutral oxygen vacancies was 0.8 eV off. All those tests but the oxygen vacancies' had VASP's energies for the supercells, and not our DFT code's. The cells weren't relaxed again in our DFT code, which would usually change the energies only slightly."}, "notes": ["Charges from +1 to −1 were calculated, in a supercell of 64 atoms whose images lie 11.1 Å apart. There, at one mean-value k-point, away from Γ, VASP relaxed nine defect structures with PBEsol, and then, with r²SCAN, the best at each charge that the defect held. A relaxation stops, often at its first step in the second functional, once it is predicted to gain under 4 meV more in the first or 8 meV in the second, and that gain is counted. One that runs out of steps may have up to 50 meV left. The size correction (after Kumagai and Oba) uses a static permittivity of 18 to 29 by axis.", "Aligned by the mean electrostatic potential, HSE06's valence-band top lies 0.22 eV below r²SCAN's, and its conduction-band bottom 0.03 eV below r²SCAN's, whose gap is 1.60 eV with the supercell's settings. Unless it is said below, a deep level stays put while those edges move, so its depth changes by that edge's shift.", "Only the nearest neighbours are listed, so longer bonds may be left out.", "The remaining notes are on the crystal's structure and ground state.", "The gap in r²SCAN is typically 20 to 30% too narrow, by our tests."], "caution": "Some of these results are doubtful; see the notes after them.", "structure": {"origin_choice": 2, "cell": {"a": 3.938, "c": 8.88}, "sites": [["Y", "2c", 0.25, 0.25, 0.3783], ["Zn", "2a", 0.75, 0.25, 0], ["As", "2c", 0.25, 0.25, 0.8197], ["O", "2b", 0.75, 0.25, 0.5]], "relaxed_in": "r²SCAN", "starting_structure": "a calculated one from the Materials Project"}, "values": {"host_band_gap_eV": 1.79, "stable_charges": [0, -1], "transition_levels": [{"charges": "0/-1", "above_valence_band_eV": 0.01, "below_conduction_band_eV": 1.79, "kind": "shallow acceptor"}], "formation_energy_with_fermi_level_at_valence_band_top_eV": {"0": 1.3, "-1": 1.31}, "formation_energy_with_fermi_level_in_mid_gap_eV": 0.41, "growth_for_these_energies": {"favours_the_defect": "most", "chemical_potentials_from_elements_at_0_K_eV": {"N": -1.03, "O": -4.51}, "in_equilibrium_with": ["N₂ gas at 1000 K and 1 bar", "elemental Zn", "solid YAs from the Materials Project"]}}, "ground_state": {"method": "r²SCAN", "program": "our DFT code", "energy_above_hull_meV_per_atom": 0, "magnetic_order": "none"}, "notes_on_the_results": {"notes": ["The formation energies and levels are from single points in our DFT code with r²SCAN, at the same k-point, on the structures that VASP relaxed: the perfect cell's and the defect's at charges of +1 and −1. The elements' energies are our DFT code's too, as the chemical potentials are. The structures, the spins, the orbitals that decide which states count and the band masses are VASP's. So are r²SCAN's own gap and band edges above.", "The level (0/−1) is shallow: no deeper state of its hole was found by a search that began in PBEsol, and a hydrogen-like model with a calculated band mass of 0.39 free-electron masses binds it by under 0.01 eV.", "At a charge of −1, it has 4 Y at 2.19 Å, where O had 4 Y at 2.25 Å.", "With the Fermi level at the valence-band top, the formation energy is 3.96 eV at a charge of +1. By these runs that charge is never stable, and in a larger cell the defect may not keep it.", "N₂ and O₂ are taken as no richer than at 1000 K and 1 bar, and all else is at 0 K. With the Fermi level less than 0.48 eV below the conduction-band bottom its energy is below zero, so it would form until it had pushed the Fermi level back."]}, "run_times": {"this_property": ["Our DFT code, r²SCAN single point, 4 runs: from 6 s (8 atoms, 64 k-points) to 43 s (64 atoms, 1 k-point) on 4 vCPUs, summing to 2.1 min.", "Our DFT code, HSE06 single point with band energies (8 atoms, 64 k-points, bands at 1 k-point): 26 s on 16 vCPUs (AMD EPYC).", "Our DFT code, r²SCAN single point with band energies (8 atoms, 128 k-points, bands at 4 k-points): 5 s on 4 vCPUs (AMD EPYC).", "Our DFT code, r²SCAN DFPT Γ-point phonons, permittivity and Born charges with their ground state (8 atoms, 100 k-points, 500-point k-mesh for the density and further k-points of its own for the field's response): 59 s on 16 vCPUs (AMD EPYC).", "pydefect, finite-size charge corrections, 8 runs: 2 to 3 s each on 4 vCPUs, summing to 20 s.", "Its runs, timed or not, include those on the perfect crystal, and any on an element, but not those behind its hull of competing phases."]}}